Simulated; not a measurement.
{"formula": "LiCeCuP2", "space_group": "P3m1", "property": "electric field gradients and quadrupole couplings", "method": {"name": "r²SCAN", "program": "dft", "known_error": "In our tests on 74 crystals, 83 quadrupole couplings of various elements lay typically 10% from the measured ones, and within 25% four times in five, though small ones can be far off."}, "notes": ["The gradients are for atoms at rest. Vzz is the tensor's principal value of largest size. A coupling is the size of eQVzz/h, for the isotope's tabulated quadrupole moment Q (Stone, IAEA, INDC(NDS)-0833, 2021). A site's number counts its element's sites in the structure's order.", "Spin–orbit coupling is left out, which can move the gradients at and beside Ce. In our tests it moved some heavy elements' by next to nothing, and Bi's in Bi₂Se₃ by over half.", "The remaining notes are on the crystal's structure and ground state.", "r²SCAN leaves the 4f electron of trivalent Ce at the Fermi level, which can make an insulator a metal. A partly filled 4f shell has several states in r²SCAN, and a calculation can end in one that is up to 0.1 eV per atom above the lowest."], "caution": "The crystal's structure or ground state is in some doubt; see the notes after the results.", "values": {"sites": {"Li": {"Vzz_1e21_V_per_m2": 0.014, "asymmetry": 0.0, "isotope": "7Li", "quadrupole_coupling_size_MHz": 0.013, "highest_NQR_line_MHz": 0.007}, "Ce": {"Vzz_1e21_V_per_m2": null}, "Cu": {"Vzz_1e21_V_per_m2": -0.076, "asymmetry": 0.0, "Vzz_axis": "along c (towards a neighbouring P)", "isotope": "63Cu", "quadrupole_coupling_size_MHz": 0.402, "highest_NQR_line_MHz": 0.201}, "P1": {"Vzz_1e21_V_per_m2": -1.4, "asymmetry": 0.0}, "P2": {"Vzz_1e21_V_per_m2": 2.34, "asymmetry": 0.0}}}, "structure": {"cell": {"a": 4.027, "c": 6.456}, "sites": [["Li", "1a", 0, 0, 0], ["Ce", "1b", "1/3", "2/3", 0.382], ["Cu", "1c", "2/3", "1/3", 0.7494], ["P", "1a", 0, 0, 0.6312], ["P", "1c", "2/3", "1/3", 0.1252]], "relaxed_in": "r²SCAN", "starting_structure": "a calculated one, made by putting other elements into a structure from the Materials Project or the Crystallography Open Database and relaxing it with the learned potential PET-OMat"}, "ground_state": {"method": "r²SCAN", "program": "dft", "energy_above_hull_meV_per_atom": 33, "magnetic_order": "none"}, "notes_on_the_results": {"notes": ["In 10²¹ V/m², Vzz comes out as +3.72 (asymmetry 0.00) at Ce. That isn't given as a value, since the f shell may be partly filled, and this calculation can't be relied on for which of its orbitals are filled.", "By Löwdin's projections, Cu's d orbitals hold 9.71 electrons, and dxy + dx²−y² − (dxz + dyz)/2 − dz² is +0.02, with z along the axis of Vzz. These counts move charge from anions to cations, so they compare only between sites with like neighbours, and to about 0.03 electron. A positive imbalance makes Vzz more positive, but uneven p orbitals, which aren't counted, often outweigh it.", "The remaining notes are on the crystal's structure and ground state.", "At its size, the gap in r²SCAN is typically 20 to 40% too narrow, by our tests, and can be under half the real one.", "Its Ce comes out tetravalent, with no moment, which is doubtful in a compound without N, O, F or Cl: in our tests Ce was trivalent in all 30 such compounds that had a gap and a measured structure, though most of their formulas ask for that. So the real crystal, if it exists, may have moments on Ce, and then a narrower gap or none, whatever the method's usual error."]}, "run_times": {"this_property": ["r²SCAN single point with electric field gradients (5 atoms, 450 k-points): 44 s on 4 vCPUs (Intel Xeon).", "r²SCAN single point (5 atoms, 450 k-points): 40 s on 4 vCPUs (Intel Xeon).", "Together these used 5.6 vCPU-minutes."]}}